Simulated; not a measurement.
{"material": "Fm-3m HoAs(100) on P6/mmm LaGa₂(10-12)", "family": "joints between two conductors", "design": {"substrate": "LaGa2", "film": "HoAs", "fit": 1}, "method": "One abrupt interface between two stoichiometric slabs in vacuum, at 0 K, with the film strained to the substrate. Indices are on the axes of each space group's standard setting. Each crystal was relaxed beforehand in r²SCAN+rVV10 in VASP. The learned potential PET-MAD ranked its faces and endings, and with D3 chose the arrangement, and but for magnetic metals and some other magnets set the film's thinning and inner displacements and each slab's far face, which DFT holds as they are. r²SCAN+rVV10 in our DFT code (PAW, 480 eV, dipole correction) relaxed up to 6 Å on each side of the interface, and the same atoms of each slab alone, for up to three pairs of endings. The values are those of the pair with the highest work of separation less the cost of its two cuts, which is the potential's less what the bare slabs gain in DFT.", "check_against_measurements": {"summary": "The works were compared with published values for 30 pairs. The 6 pairs of solid elements, whose values rest on estimated surface energies, were 0.27 J/m² off (root mean square), but the 24 of a metal on a carbide, nitride or boride, mostly measured as liquid drops and then raised by 28% (the median by which the solid metals' calculated surface energies exceed their liquids' measured surface tensions), were 1.3 J/m² too high on average, and their differences hardly beat predicting none (1.15 against 1.26 J/m²). The work functions of 41 faces, nearly all of elements, were 0.31 eV off, and 0.11 eV too low on average. Works between other compounds, and the distance, are unchecked. About a fifth of the library was added after this comparison: most of its magnets, ordered alloys and semimetals, every crystal of over 24 atoms, and those with Pr, Nd or a noble gas.", "properties": {"work of separation": {"bar": "missed, with an error in a change of 1.18 J/m², against a bar of 0.45 and 1.44 for predicting no change", "least_change_taken_as_resolved": "1.45 J/m²"}, "contact potential": {"bar": "missed, with an error in a change of 0.41 eV, against a bar of 0.30 and 0.82 for predicting no change", "least_change_taken_as_resolved": "0.45 eV"}}}, "known_limit": "Where our DFT code holds a lanthanide's 4f shell in the core, it uses pslibrary's PAW files with an added f projector. That projector was set by agreement with VASP, so a repeat in VASP isn't wholly independent.", "warnings": ["The 4f electrons of Ho are held in the core, as for a trivalent atom, by pslibrary's PAW files with an added f projector that was set by agreement with VASP.", "Nothing tests how far the two crystals would react in time, or whether this interface could be grown. Other faces, endings or oxygen contents can give very different values."], "caution": "Some of these results are doubtful; see the notes after them.", "substrate": {"formula": "LaGa2", "space_group": "P6/mmm", "lattice_lengths_A": [4.283, 4.283, 4.457], "face": "(10-12)", "cells_in_the_ending": 1, "outer_planes_before_relaxing": "Ga, Ga at 0.6 Å, La at 1.3 Å, Ga at 1.9 Å", "on_the_relaxed_bare_face": "each element's outermost atom lies at a depth of 0.0 Å for Ga and 0.7 Å for La", "bare_work_function_eV": 4.04}, "film": {"formula": "HoAs", "space_group": "Fm-3m", "lattice_lengths_A": [5.763, 5.763, 5.763], "face": "(100)", "cells_in_the_ending": 1, "outer_planes_before_relaxing": "HoAs, HoAs at 2.9 Å", "on_the_relaxed_bare_face": "each element's outermost atom lies at a depth of 0.0 Å for As and 0.2 Å for Ho", "note": "The lattice lengths are the unstrained crystal's, and the bare levels the strained film's.", "bare_work_function_eV": 4.04}, "fit": "9 cells of HoAs(100) on 4 of LaGa₂(10-12), with [01-1] along [5-4-1-3], in 148.3 Å² and 156 atoms; the film is strained by +0.1% and −0.9% in the plane and +0.3% along its normal", "values": {"work_of_separation_J_per_m2": 1.2, "shortest_distance_across_A": 2.49, "contact_potential_eV": -0.0}, "standard_errors": {"work_of_separation_J_per_m2": 0.07, "contact_potential_eV": 0.7, "shortest_distance_across_A": 0.11}, "definitions": {"work_of_separation_J_per_m2": "The energy to part the interface into two relaxed slabs, with the film still strained.", "shortest_distance_across_A": "The shortest distance between an atom of the substrate and one of the film.", "contact_potential_eV": "The film's work function less the substrate's, on the bare faces that join.", "standard_errors": "Rough allowances for tied endings, a field in a slab, charge in r²SCAN's bands or a semimetal's gap on the k-mesh. They aren't statistical, and leave out the method's own error."}, "search": ["the learned potential PET-MAD, with D3's dispersion, relaxed 32 placings of 2 pairs of endings, and has a work of separation of 1.08 J/m² for this one", "LaGa₂ ends, before relaxing and in one cell of its face, in Ga, Ga at 0.6 Å, La at 1.3 Å, Ga at 1.9 Å", "HoAs ends, before relaxing and in one cell of its face, in HoAs, HoAs at 2.9 Å", "the potential has no spin, and was given Y in place of Ho"], "other_endings": ["in the same DFT with LaGa₂ ending in La, Ga at 0.6 Å, Ga at 1.3 Å, La at 1.9 Å, which ranks 0.14 J/m² behind: contact potential +1.40 eV and work of separation 1.06 J/m², with a bare work function of 2.64 eV for LaGa₂ and As–Ga nearest across (its joined cell's furthest atom, of La, moved 0.40 Å)", "another pair of endings ties with the first, in this ranking or in the potential's alone, so its values could have come first"], "bonding": "shortest distance across 2.49 Å (As–Ga, the film's atom first); contacts within 1.17 times their covalent radii and 0.7 Å of both atoms' shortest: As–Ga 4.0 per nm² at 2.49–2.80 Å, Ho–Ga 6.1 per nm² at 2.89–3.66 Å, As–La 2.7 per nm² at 3.12–3.79 Å, Ho–La 2.7 per nm² at 3.49–4.03 Å", "structure": {"cell_A": [[8.566, 8.654, 0.0], [-8.566, 8.654, 0.0], [0.0, 0.0, 36.0]], "symbols": "La Ga Ga La Ga Ga La Ga Ga La Ga Ga La Ga Ga La Ga Ga La Ga Ga La Ga Ga La Ga Ga La Ga Ga La Ga Ga La Ga Ga La Ga Ga La Ga Ga La Ga Ga La Ga Ga La Ga Ga La Ga Ga La Ga Ga La Ga Ga La Ga Ga La Ga Ga La Ga Ga La Ga Ga La Ga Ga La Ga Ga La Ga Ga La Ga Ga Ho As Ho As Ho As Ho As Ho As Ho As Ho As Ho As Ho As Ho As Ho As Ho As Ho As Ho As Ho As Ho As Ho As Ho As Ho As Ho As Ho As Ho As Ho As Ho As Ho As Ho As Ho As Ho As Ho As Ho As Ho As Ho As Ho As Ho As Ho As Ho As", "substrate_atoms": 84, "positions_from_the_learned_potential_A": [[-2.16, 12.06, 6.53], [-2.15, 8.73, 7.14], [-4.29, 10.03, 7.34], [-0.01, 15.45, 8.12], [-0.01, 12.2, 8.72], [-2.15, 13.3, 9.36], [-2.14, 10.04, 10.12], [6.42, 6.81, 10.59], [4.28, 7.84, 11.28], [0.0, 13.24, 11.91], [-0.0, 9.98, 12.54], [-2.14, 11.04, 13.18], [6.41, 7.75, 13.79], [-2.13, 13.17, 14.48], [4.27, 5.56, 15.14], [0.07, 10.96, 15.77], [-0.03, 16.37, 16.47], [-2.1, 8.86, 16.79], [-2.23, 14.35, 17.58], [-2.16, 11.03, 17.99], [-4.29, 12.16, 18.41], [2.13, 3.41, 6.53], [-6.43, 8.73, 7.14], [-0.01, 1.38, 7.34], [4.28, 6.8, 8.12], [-4.29, 12.2, 8.72], [2.13, 4.65, 9.36], [-6.42, 10.04, 10.12], [2.13, 6.81, 10.59], [-0.01, 7.84, 11.28], [4.28, 4.59, 11.91], [-4.28, 9.98, 12.54], [2.14, 2.38, 13.18], [2.15, 7.76, 13.81], [2.14, 4.56, 14.37], [0.01, 5.54, 15.17], [-4.23, 10.96, 15.56], [4.21, 7.82, 16.18], [-6.43, 8.9, 16.79], [2.15, 5.55, 17.71], [2.13, 2.53, 17.61], [-0.0, 3.54, 18.39], [2.13, 12.06, 6.53], [2.13, 8.73, 7.14], [-0.01, 10.03, 7.34], [-4.29, 6.8, 8.12], [4.28, 12.2, 8.72], [2.13, 13.3, 9.36], [2.14, 10.04, 10.12], [-6.43, 6.81, 10.59], [-0.01, 16.49, 11.28], [-4.28, 4.59, 11.91], [4.28, 9.98, 12.54], [2.14, 11.04, 13.18], [-6.42, 7.75, 13.79], [2.14, 13.15, 14.53], [-0.0, 14.33, 14.98], [4.25, 10.96, 15.78], [-4.25, 7.73, 16.5], [2.13, 8.68, 17.31], [2.17, 14.45, 17.53], [2.14, 11.03, 18.37], [-0.03, 12.42, 18.4], [-2.16, 3.41, 6.53], [6.42, 8.73, 7.14], [4.27, 10.03, 7.34], [-0.01, 6.8, 8.12], [-0.01, 3.54, 8.72], [-2.15, 4.65, 9.36], [6.43, 10.04, 10.12], [-2.15, 6.81, 10.59], [-4.29, 7.84, 11.28], [0.0, 4.59, 11.91], [-0.0, 1.32, 12.54], [-2.14, 2.38, 13.18], [-2.12, 7.75, 13.79], [-2.15, 4.53, 14.45], [-4.28, 5.69, 14.99], [-0.06, 2.3, 15.57], [0.07, 7.82, 16.17], [6.38, 8.82, 16.83], [-2.06, 5.72, 17.58], [-2.11, 2.31, 18.08], [4.33, 12.38, 18.39], [2.08, 10.57, 29.32], [-0.77, 10.57, 29.47], [-0.77, 10.57, 26.51], [2.09, 10.57, 26.48], [2.09, 10.56, 23.66], [-0.78, 10.58, 23.61], [-0.74, 10.49, 20.77], [2.08, 10.54, 20.86], [-3.63, 4.8, 29.32], [2.09, 13.46, 29.47], [2.09, 13.46, 26.51], [-3.62, 4.8, 26.48], [-3.63, 4.81, 23.6], [2.08, 13.46, 23.64], [2.08, 13.4, 20.88], [-3.61, 4.84, 20.57], [-0.77, 7.69, 29.32], [-3.62, 7.69, 29.47], [-3.62, 7.69, 26.51], [-0.77, 7.69, 26.48], [-0.78, 7.69, 23.58], [-3.63, 7.69, 23.53], [-3.65, 7.74, 20.62], [-0.79, 7.65, 20.54], [4.94, 7.69, 29.32], [2.09, 7.69, 29.47], [2.09, 7.69, 26.51], [4.94, 7.69, 26.48], [4.95, 7.69, 23.58], [2.09, 7.7, 23.61], [2.08, 7.73, 20.74], [4.96, 7.65, 20.54], [-0.77, 1.92, 29.32], [4.94, 10.57, 29.47], [4.94, 10.57, 26.51], [-0.77, 1.92, 26.48], [-0.76, 1.92, 23.58], [4.95, 10.58, 23.61], [4.91, 10.49, 20.78], [-0.8, 1.97, 20.52], [2.08, 4.8, 29.32], [-0.77, 4.8, 29.47], [-0.77, 4.8, 26.51], [2.09, 4.8, 26.48], [2.09, 4.81, 23.63], [-0.78, 4.8, 23.67], [-0.72, 4.86, 20.91], [2.08, 4.88, 20.8], [-0.77, 13.46, 29.32], [-3.62, 13.46, 29.47], [-3.62, 13.46, 26.51], [-0.77, 13.46, 26.48], [-0.77, 13.46, 23.6], [-3.61, 13.46, 23.68], [-3.68, 13.52, 20.92], [-0.8, 13.48, 20.58], [-6.48, 7.69, 29.32], [-0.77, 16.34, 29.47], [-0.77, 16.34, 26.51], [-6.48, 7.69, 26.48], [-6.48, 7.7, 23.53], [-0.76, 16.35, 23.53], [-0.75, 16.4, 20.63], [-6.48, 7.62, 20.5], [-3.63, 10.57, 29.32], [-6.48, 10.57, 29.47], [-6.48, 10.57, 26.51], [-3.62, 10.57, 26.48], [-3.64, 10.58, 23.58], [-6.48, 10.57, 23.52], [-6.47, 10.6, 20.59], [-3.59, 10.63, 20.54]], "relaxed_positions_A": [[-2.16, 12.06, 6.53], [-2.15, 8.73, 7.14], [-4.29, 10.03, 7.34], [-0.01, 15.45, 8.12], [-0.01, 12.2, 8.72], [-2.15, 13.3, 9.36], [-2.14, 10.04, 10.12], [6.42, 6.81, 10.59], [4.28, 7.84, 11.28], [0.0, 13.24, 11.91], [0.0, 9.98, 12.54], [-2.14, 11.04, 13.18], [6.42, 7.75, 13.82], [-2.14, 13.17, 14.47], [4.27, 5.54, 15.15], [0.04, 10.91, 15.79], [-0.03, 16.38, 16.37], [-2.12, 8.8, 16.87], [-2.24, 14.26, 17.64], [-2.16, 10.95, 18.08], [-4.32, 12.09, 18.53], [2.13, 3.41, 6.53], [-6.43, 8.73, 7.14], [-0.01, 1.38, 7.34], [4.28, 6.8, 8.12], [-4.29, 12.2, 8.72], [2.13, 4.65, 9.36], [-6.42, 10.04, 10.12], [2.13, 6.81, 10.59], [-0.01, 7.84, 11.28], [4.28, 4.59, 11.91], [-4.28, 9.98, 12.54], [2.14, 2.38, 13.18], [2.14, 7.76, 13.85], [2.14, 4.53, 14.42], [0.01, 5.53, 15.16], [-4.23, 10.93, 15.61], [4.24, 7.76, 16.24], [-6.43, 8.88, 16.77], [2.14, 5.48, 17.76], [2.13, 2.44, 17.71], [0.02, 3.47, 18.52], [2.13, 12.06, 6.53], [2.13, 8.73, 7.14], [-0.01, 10.03, 7.34], [-4.29, 6.8, 8.12], [4.28, 12.2, 8.72], [2.13, 13.3, 9.36], [2.14, 10.04, 10.12], [-6.43, 6.81, 10.59], [-0.01, 16.49, 11.28], [-4.28, 4.59, 11.91], [4.28, 9.98, 12.54], [2.14, 11.04, 13.18], [-6.42, 7.73, 13.81], [2.14, 13.15, 14.5], [-0.01, 14.26, 15.06], [4.25, 10.91, 15.79], [-4.26, 7.73, 16.41], [2.14, 8.64, 17.27], [2.15, 14.42, 17.59], [2.14, 10.96, 18.42], [-0.02, 12.36, 18.45], [-2.16, 3.41, 6.53], [6.42, 8.73, 7.14], [4.27, 10.03, 7.34], [-0.01, 6.8, 8.12], [-0.01, 3.54, 8.72], [-2.15, 4.65, 9.36], [6.43, 10.04, 10.12], [-2.15, 6.81, 10.59], [-4.29, 7.84, 11.28], [0.0, 4.59, 11.91], [0.0, 1.32, 12.54], [-2.14, 2.38, 13.18], [-2.13, 7.75, 13.82], [-2.15, 4.52, 14.46], [-4.28, 5.62, 15.05], [-0.07, 2.27, 15.62], [0.04, 7.76, 16.24], [6.4, 8.77, 16.91], [-2.07, 5.62, 17.64], [-2.13, 2.26, 18.13], [4.29, 12.35, 18.44], [2.09, 10.56, 29.29], [-0.76, 10.56, 29.44], [-0.76, 10.55, 26.49], [2.09, 10.56, 26.46], [2.09, 10.54, 23.66], [-0.78, 10.56, 23.61], [-0.73, 10.47, 20.81], [2.09, 10.5, 20.87], [-3.62, 4.79, 29.29], [2.09, 13.44, 29.44], [2.09, 13.44, 26.49], [-3.62, 4.79, 26.46], [-3.62, 4.78, 23.62], [2.09, 13.44, 23.63], [2.09, 13.39, 20.92], [-3.6, 4.82, 20.59], [-0.77, 7.67, 29.29], [-3.62, 7.67, 29.44], [-3.62, 7.67, 26.49], [-0.76, 7.67, 26.46], [-0.78, 7.68, 23.59], [-3.63, 7.67, 23.53], [-3.64, 7.73, 20.69], [-0.78, 7.63, 20.53], [4.94, 7.67, 29.29], [2.09, 7.67, 29.44], [2.09, 7.67, 26.49], [4.95, 7.67, 26.46], [4.96, 7.68, 23.59], [2.09, 7.68, 23.61], [2.09, 7.69, 20.8], [4.97, 7.63, 20.54], [-0.77, 1.9, 29.29], [4.95, 10.56, 29.44], [4.95, 10.55, 26.49], [-0.76, 1.9, 26.46], [-0.76, 1.91, 23.59], [4.96, 10.56, 23.61], [4.91, 10.47, 20.81], [-0.8, 1.94, 20.58], [2.09, 4.79, 29.29], [-0.76, 4.79, 29.44], [-0.76, 4.78, 26.49], [2.09, 4.79, 26.46], [2.09, 4.78, 23.63], [-0.78, 4.78, 23.68], [-0.72, 4.86, 20.95], [2.1, 4.88, 20.81], [-0.77, 13.44, 29.29], [-3.62, 13.44, 29.44], [-3.62, 13.44, 26.49], [-0.76, 13.44, 26.46], [-0.77, 13.44, 23.62], [-3.61, 13.44, 23.68], [-3.66, 13.52, 20.95], [-0.78, 13.47, 20.6], [-6.48, 7.67, 29.29], [-0.76, 16.33, 29.44], [-0.76, 16.32, 26.49], [-6.48, 7.67, 26.46], [-6.48, 7.69, 23.55], [-0.76, 16.33, 23.53], [-0.75, 16.38, 20.7], [-6.48, 7.6, 20.49], [-3.62, 10.56, 29.29], [-6.48, 10.56, 29.44], [-6.48, 10.55, 26.49], [-3.62, 10.56, 26.46], [-3.62, 10.56, 23.59], [-6.48, 10.55, 23.54], [-6.47, 10.59, 20.66], [-3.58, 10.6, 20.59]], "largest_force_eV_per_A": 0.075}, "notes_on_the_results": {"warnings": ["HoAs has few states at its Fermi level, which its faces, strain or doping can therefore move, and it's calculated without spin–orbit coupling."]}, "run_times": ["structure search with the learned potential PET-MAD and D3 (156 atoms): 166 s on 16 vCPUs (AMD EPYC).", "r²SCAN+rVV10 relaxation of a slab in our DFT code, 5 runs (72 to 156 atoms): 56 to 607 s each on 16 vCPUs (AMD EPYC).", "r²SCAN+rVV10 single point of a slab in our DFT code, 2 runs (156 atoms): 450 to 554 s each on 60 vCPUs (AMD EPYC, Intel Xeon).", "r²SCAN+rVV10 single point of a slab in our DFT code, 3 runs (72 to 84 atoms): 51 to 341 s each on 16 vCPUs (AMD EPYC, Intel Xeon)."]}